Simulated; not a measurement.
{"formula": "PtAuCl4", "space_group": "P-1", "property": "magnetic ground state among collinear orders", "method": {"name": "r²SCAN+rVV10", "program": "dft", "known_error": "On insulators without a U in our tests, it told rightly whether a magnet has a net moment or is an antiferromagnet in 124 of 135, missed measured ordered moments by 0.4 μB on average, and gave an order to 9 of 22 that really have none. Its competing phases and elements may have used any of our builds. Put on one zero, their energies agreed within 0.13 meV per atom in nine of ten, but about one magnetic run in fifty ended in another state."}, "notes": ["The moments are spins alone, and a site's is that within a sphere whose radius is about 0.4 of its atom's shortest bond.", "A label such as Cl1 counts that element's sites, in the structure's order.", "The values with spin–orbit coupling rest on a further run, with no atom moved and the spins started along c. All the others leave it out.", "Without a U, the gap in r²SCAN+rVV10 of a compound with moments on an open d shell can be several times too narrow.", "With spin–orbit coupling a gap in r²SCAN+rVV10 is usually too narrow, so it needn't be nearer the real one than the gap without."], "caution": "Some of these results are doubtful; see the notes after them.", "values": {"magnetic_order": "antiferromagnetic", "kind_of_order_is_decided_in_this_method": true, "net_moment_μB_per_formula_unit": 0.0, "site_moments_μB": {"Au": [0.39, -0.39], "Cl1": [0.09, -0.09], "Cl2": [0.09, -0.09]}, "with_spin_orbit": {"sizes_of_spin_moments_μB": {"Au": 0.37}}, "without_it_on_the_same_k_points": {"sizes_of_spin_moments_μB": {"Au": 0.39}}, "list_of_orders": [{"order": "the ground state's order (spins opposed in all of the Au–Au pairs at 3.62 Å, none at 6.24 Å and all at 6.88 Å)", "energy_meV_per_magnetic_atom": -48}, {"order": "spins opposed in none of the Au–Au pairs at 3.62 Å, none at 6.24 Å and all at 6.88 Å", "energy_meV_per_magnetic_atom": -47}, {"order": "spins opposed in half of the Au–Au pairs at 3.62 Å, half at 6.24 Å and half at 6.88 Å", "energy_meV_per_magnetic_atom": -30}, {"order": "spins opposed in half of the Au–Au pairs at 3.62 Å, none at 6.24 Å and half at 6.88 Å", "energy_meV_per_magnetic_atom": -27}, {"order": "parallel spins", "energy_meV_per_magnetic_atom": 0}]}, "structure": {"cell": {"a": 3.621, "b": 6.362, "c": 6.87, "alpha": 72.66, "beta": 77.33, "gamma": 71.69}, "sites": [["Pt", "1a", 0, 0, 0], ["Au", "1b", 0, 0, 0.5], ["Cl", "2i", -0.018, 0.7338, 0.3101], ["Cl", "2i", 0.2225, 0.7256, 0.8158]], "relaxed_in": "r²SCAN+rVV10", "starting_structure": "a calculated one from the Alexandria database"}, "ground_state": {"method": "r²SCAN+rVV10", "program": "dft", "energy_above_hull_meV_per_atom": 73}, "notes_on_the_results": {"notes": ["By their coarse meshes of k-points, the list's energies can be several meV off.", "The crystal's relaxation moved far from the starting structure.", "Started from a learned potential's guess instead, DFT relaxes the crystal into another form, with space group P-1 and 23.25 Å³ per atom, which is 7 meV per atom lower, and which the energy above the hull doesn't count. That form is antiferromagnetic, with moments of up to 0.41 μB within atomic spheres.", "Spins are opposed in all of the Au–Au pairs at 3.62 Å. The spins form alternating (111) layers, 3.4 Å apart.", "This is the lowest state found from 18 collinear starts. The list's distances and energies, per Au, are from rougher runs with fewer k-points, on the structure relaxed from parallel spins. With the two compared states relaxed and with the full k-points, this state lies 49 meV per Au below parallel spins. The list leaves out further states, from −8.4 up. In the list, the state at 0 is a metal."]}}